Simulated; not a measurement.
{"series": "Permittivity and gap: rutile TiO₂ with 1 Mg for Ti and 1 O vacancy in 8 formula units, in the lowest arrangement found, as a (hkl) film clamped to the lattice of IrO₂", "what_changes": "the film's plane", "about": "These values are gathered from the members' own records, and the series may have further members that aren't given here. A pair of members is compared in the methods that have both. The methods disagree on it if two put it in opposite orders, each by more than any stated margin, and it's otherwise too close to tell if one is within that margin. Signs are counted likewise. A percentage is null where the mean size is within the margin. Agreement between methods doesn't show that they're right.", "quantities": [{"quantity": "1000 over the static permittivity normal to the film", "methods_and_checks": ["DFT in VASP at 0 K, in small ordered cells, from structures that the learned potential PET-MAD proposed. Each functional has its own relaxations. A ferroelectric cell's permittivity is that of one frozen domain. So a dopant or strain that makes it more polar can lower it here, and yet raise it at room temperature, by bringing the Curie point nearer. No such permittivity has a check against measurements. Of the checks against measurements that bear on such cells, r²SCAN+rVV10 passed 1 and missed 4, as the members' records say. It missed the check of changes with doping and alloying. A doped cell is one arrangement in one shape of cell, either of which can decide the sign of a change. Undoped rutile TiO₂ is much too soft here. Its permittivity in r²SCAN+rVV10 is about 270 along a and 440 along c, against a measured 90 and 167 at room temperature, and 115 and 251 at 4 K (Samara and Peercy). So it probably turns polar too readily with strain or dopants. In PBEsol even the stress-free crystal distorts, by its vibration at (½, ½, ¼), which the real one doesn't."], "members": [{"member": "(101)", "note": "By formal charges, its ions' shifts give a polarisation in µC/cm² of 14.5 in r²SCAN+rVV10, 15.7 in PBEsol and 15.2 in the LDA. Since the film keeps the shear of its dopants' order, lengths in its plane differ by up to 1.0% in r²SCAN+rVV10 from those of an unsheared film on that electrode, whose permittivity could differ by tens of percent. Its own record lists a doubt.", "r²SCAN+rVV10": 12.7, "PBEsol": 10.4, "LDA": 14.0}, {"member": "(110)", "note": "By formal charges, its ions' shifts give a polarisation in µC/cm² of 30.8 in r²SCAN+rVV10, 33.7 in PBEsol and 30.9 in the LDA. Since the film keeps the shear of its dopants' order, lengths in its plane differ by up to 1.3% in r²SCAN+rVV10 from those of an unsheared film on that electrode, whose permittivity could differ by tens of percent. Its own record lists a doubt.", "r²SCAN+rVV10": 13.1, "PBEsol": 13.5, "LDA": 16.0}], "agreement": {"margin": 0.4, "all methods": {"on_each_member's_sign": {"agree": 2, "disagree": 0}, "on_each_pair's_order": {"agree": 0, "disagree": 0, "too_close_to_tell": 1}}, "PBEsol against r²SCAN+rVV10": {"on_each_member's_sign": {"agree": 2, "disagree": 0}, "on_each_pair's_order": {"agree": 0, "disagree": 0, "too_close_to_tell": 1}, "mean_difference": -0.95, "mean_absolute_difference_as_percent_of_the_mean_size": 10.5, "mean_absolute_difference_in_changes_between_members_as_percent_of_their_mean_size": 675.0}, "LDA against r²SCAN+rVV10": {"on_each_member's_sign": {"agree": 2, "disagree": 0}, "on_each_pair's_order": {"agree": 0, "disagree": 0, "too_close_to_tell": 1}, "mean_difference": 2.1, "mean_absolute_difference_as_percent_of_the_mean_size": 16.3, "mean_absolute_difference_in_changes_between_members_as_percent_of_their_mean_size": 400.0}}}, {"quantity": "1000 over the mean static permittivity", "methods_and_checks": ["DFT in VASP at 0 K, in small ordered cells, from structures that the learned potential PET-MAD proposed. Each functional has its own relaxations. A ferroelectric cell's permittivity is that of one frozen domain. So a dopant or strain that makes it more polar can lower it here, and yet raise it at room temperature, by bringing the Curie point nearer. No such permittivity has a check against measurements. Of the checks against measurements that bear on such cells, r²SCAN+rVV10 passed 1 and missed 4, as the members' records say. It missed the check of changes with doping and alloying. A doped cell is one arrangement in one shape of cell, either of which can decide the sign of a change. Undoped rutile TiO₂ is much too soft here. Its permittivity in r²SCAN+rVV10 is about 270 along a and 440 along c, against a measured 90 and 167 at room temperature, and 115 and 251 at 4 K (Samara and Peercy). So it probably turns polar too readily with strain or dopants. In PBEsol even the stress-free crystal distorts, by its vibration at (½, ½, ¼), which the real one doesn't."], "members": [{"member": "(101)", "note": "By formal charges, its ions' shifts give a polarisation in µC/cm² of 14.5 in r²SCAN+rVV10, 15.7 in PBEsol and 15.2 in the LDA. Since the film keeps the shear of its dopants' order, lengths in its plane differ by up to 1.0% in r²SCAN+rVV10 from those of an unsheared film on that electrode, whose permittivity could differ by tens of percent. Its own record lists a doubt.", "r²SCAN+rVV10": 14.0, "PBEsol": 11.5, "LDA": 15.4}, {"member": "(110)", "note": "By formal charges, its ions' shifts give a polarisation in µC/cm² of 30.8 in r²SCAN+rVV10, 33.7 in PBEsol and 30.9 in the LDA. In PBEsol a direction is too flat to resolve, so the value may be as low as 0. Since the film keeps the shear of its dopants' order, lengths in its plane differ by up to 1.3% in r²SCAN+rVV10 from those of an unsheared film on that electrode, whose permittivity could differ by tens of percent. Its own record lists a doubt.", "r²SCAN+rVV10": 14.9, "PBEsol": 8.7, "LDA": 14.2}], "agreement": {"margin": 0.4, "all methods": {"on_each_member's_sign": {"agree": 2, "disagree": 0}, "on_each_pair's_order": {"agree": 0, "disagree": 1}}, "PBEsol against r²SCAN+rVV10": {"on_each_member's_sign": {"agree": 2, "disagree": 0}, "on_each_pair's_order": {"agree": 0, "disagree": 1}, "mean_difference": -4.35, "mean_absolute_difference_as_percent_of_the_mean_size": 30.1, "mean_absolute_difference_in_changes_between_members_as_percent_of_their_mean_size": 411.1}, "LDA against r²SCAN+rVV10": {"on_each_member's_sign": {"agree": 2, "disagree": 0}, "on_each_pair's_order": {"agree": 0, "disagree": 1}, "mean_difference": 0.35, "mean_absolute_difference_as_percent_of_the_mean_size": 7.3, "mean_absolute_difference_in_changes_between_members_as_percent_of_their_mean_size": 233.3}}}, {"quantity": "the permittivity between fields of ±1 MV/cm normal to the film", "methods_and_checks": ["DFT in VASP at 0 K, in small ordered cells, from structures that the learned potential PET-MAD proposed. Each functional has its own relaxations. Of the checks against measurements that bear on such cells, r²SCAN+rVV10 passed none and missed 1, as the members' records say. A doped cell is one arrangement in one shape of cell, either of which can decide the sign of a change."], "members": [{"member": "(101)", "note": "Since the film keeps the shear of its dopants' order, lengths in its plane differ by up to 1.0% in r²SCAN+rVV10 from those of an unsheared film on that electrode, whose permittivity could differ by tens of percent. Its own record lists a doubt.", "r²SCAN+rVV10": 77.6, "PBEsol": 93.2, "LDA": 70.4}, {"member": "(110)", "note": "Since the film keeps the shear of its dopants' order, lengths in its plane differ by up to 1.3% in r²SCAN+rVV10 from those of an unsheared film on that electrode, whose permittivity could differ by tens of percent. Its own record lists a doubt.", "r²SCAN+rVV10": 75.6, "PBEsol": 73.8, "LDA": 61.8}], "agreement": {"margin": 2.1, "all methods": {"on_each_member's_sign": {"agree": 2, "disagree": 0}, "on_each_pair's_order": {"agree": 0, "disagree": 0, "too_close_to_tell": 1}}, "PBEsol against r²SCAN+rVV10": {"on_each_member's_sign": {"agree": 2, "disagree": 0}, "on_each_pair's_order": {"agree": 0, "disagree": 0, "too_close_to_tell": 1}, "mean_difference": 6.9, "mean_absolute_difference_as_percent_of_the_mean_size": 11.4, "mean_absolute_difference_in_changes_between_members_as_percent_of_their_mean_size": null}, "LDA against r²SCAN+rVV10": {"on_each_member's_sign": {"agree": 2, "disagree": 0}, "on_each_pair's_order": {"agree": 0, "disagree": 0, "too_close_to_tell": 1}, "mean_difference": -10.5, "mean_absolute_difference_as_percent_of_the_mean_size": 13.7, "mean_absolute_difference_in_changes_between_members_as_percent_of_their_mean_size": null}}}, {"quantity": "the gap, in eV", "methods_and_checks": ["DFT in VASP at 0 K, in small ordered cells, from structures that the learned potential PET-MAD proposed. Each functional has its own relaxations, but for the hybrids and any G₀W₀, which are on the r²SCAN+rVV10 structures. Of the checks against measurements that bear on such cells, HSE06 passed 1 and missed none, as the members' records say. A doped cell is one arrangement in one shape of cell, either of which can decide the sign of a change."], "members": [{"member": "(101)", "note": "Since the film keeps the shear of its dopants' order, lengths in its plane differ by up to 1.0% in r²SCAN+rVV10 from those of an unsheared film on that electrode, whose permittivity could differ by tens of percent. Its own record lists a doubt.", "r²SCAN+rVV10": 2.57, "PBEsol": 2.2, "LDA": 2.18, "HSE06": 3.77, "dielectric-dependent hybrid": 3.64}, {"member": "(110)", "note": "Since the film keeps the shear of its dopants' order, lengths in its plane differ by up to 1.3% in r²SCAN+rVV10 from those of an unsheared film on that electrode, whose permittivity could differ by tens of percent. Its own record lists a doubt.", "r²SCAN+rVV10": 2.6, "PBEsol": 2.24, "LDA": 2.22, "HSE06": 3.82, "dielectric-dependent hybrid": 3.68}], "agreement": {"margin": 0.02, "all methods": {"on_each_member's_sign": {"agree": 2, "disagree": 0}, "on_each_pair's_order": {"agree": 1, "disagree": 0}}, "PBEsol against r²SCAN+rVV10": {"on_each_member's_sign": {"agree": 2, "disagree": 0}, "on_each_pair's_order": {"agree": 1, "disagree": 0}, "mean_difference": -0.365, "mean_absolute_difference_as_percent_of_the_mean_size": 14.1, "mean_absolute_difference_in_changes_between_members_as_percent_of_their_mean_size": 33.3}, "LDA against r²SCAN+rVV10": {"on_each_member's_sign": {"agree": 2, "disagree": 0}, "on_each_pair's_order": {"agree": 1, "disagree": 0}, "mean_difference": -0.385, "mean_absolute_difference_as_percent_of_the_mean_size": 14.9, "mean_absolute_difference_in_changes_between_members_as_percent_of_their_mean_size": 33.3}, "HSE06 against r²SCAN+rVV10": {"on_each_member's_sign": {"agree": 2, "disagree": 0}, "on_each_pair's_order": {"agree": 1, "disagree": 0}, "mean_difference": 1.21, "mean_absolute_difference_as_percent_of_the_mean_size": 46.8, "mean_absolute_difference_in_changes_between_members_as_percent_of_their_mean_size": 66.7}, "dielectric-dependent hybrid against r²SCAN+rVV10": {"on_each_member's_sign": {"agree": 2, "disagree": 0}, "on_each_pair's_order": {"agree": 1, "disagree": 0}, "mean_difference": 1.08, "mean_absolute_difference_as_percent_of_the_mean_size": 41.6, "mean_absolute_difference_in_changes_between_members_as_percent_of_their_mean_size": 33.3}}}]}